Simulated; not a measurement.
{"formula": "YVSn", "space_group": "P4/nmm", "property": "electric field gradients and quadrupole couplings", "method": {"name": "r²SCAN", "program": "dft", "known_error": "In our tests on 74 crystals, none a known magnet or with a U, 83 quadrupole couplings lay typically 10% from the measured ones, but small ones can be far off, and in four salts with nearly degenerate d orbitals Fe's Mössbauer splittings were mostly 1.6 to 3 times too large."}, "notes": ["The gradients are for atoms at rest. Vzz is the tensor's principal value of largest size. A coupling is the size of eQVzz/h, for the isotope's tabulated quadrupole moment Q (Stone, IAEA, INDC(NDS)-0833, 2021).", "Spin–orbit coupling is left out, which can move the gradients at and beside Sn. In our tests it moved some heavy elements' by next to nothing, and Bi's in Bi₂Se₃ by over half.", "The gradients are those of the magnetic state, whose order, uneven filling of the orbitals or slight distortion can give a site a gradient or an asymmetry that the structure's symmetry forbids. Where it makes a site's atoms differ, the largest is given. An NQR line leaves out the hyperfine field of that order, which would split it.", "The remaining notes are on the crystal's structure and ground state.", "r²SCAN can give a metal moments that are too large, or that the real one lacks, and can choose the wrong order.", "r²SCAN's large moments on V made several metals' volumes over 5% too large in our tests."], "caution": "Some of these results are doubtful; see the notes after them.", "structure": {"origin_choice": 2, "cell": {"a": 4.231, "c": 7.834}, "sites": [["Y", "2c", 0.25, 0.25, 0.3424], ["V", "2a", 0.75, 0.25, 0], ["Sn", "2c", 0.25, 0.25, 0.7582]], "relaxed_in": "r²SCAN", "starting_structure": "a guess, made by putting other elements into a known structure and scaling its cell"}, "values": {"sites": {"Y": {"Vzz_1e21_V_per_m2": -1.55, "asymmetry": 0.0}, "V": {"Vzz_1e21_V_per_m2": -1.7, "asymmetry": 0.0, "Vzz_axis": "along c", "isotope": "51V", "quadrupole_coupling_size_MHz": 2.13, "highest_NQR_line_MHz": 0.457}, "Sn": {"Vzz_1e21_V_per_m2": 2.6, "asymmetry": 0.0}}}, "ground_state": {"method": "r²SCAN", "program": "dft", "energy_above_hull_meV_per_atom": 112, "magnetic_order": "antiferromagnetic"}, "notes_on_the_results": {"notes": ["By Löwdin's projections, V's d orbitals hold 3.87 electrons, and dxy + dx²−y² − (dxz + dyz)/2 − dz² is −0.06, with z along the axis of Vzz. These counts move charge from anions to cations, so they compare only between sites with like neighbours, and to about 0.03 electron. A positive imbalance makes Vzz more positive, but uneven p orbitals, which aren't counted, often outweigh it.", "At Y and Sn, a coarser mesh of k-points may change the gradient by up to a quarter, or by 0.04 × 10²¹ V/m² where it is small."]}, "run_times": {"this_property": ["r²SCAN single point with electric field gradients, 2 runs (6 atoms, spin-polarised): 35 s (1,296 k-points) and 73 s (2,744 k-points) on 16 vCPUs (AMD EPYC).", "r²SCAN single point (6 atoms, 648 k-points, spin-polarised): 1.7 min on 4 vCPUs (AMD EPYC).", "Together these used 36 vCPU-minutes."]}}